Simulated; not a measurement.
{"formula": "Ag2CdMnBr6", "space_group": "R3", "property": "relaxed structure and formation energy", "method": {"name": "r²SCAN+U+rVV10 (U = 1.7 eV on Mn)", "program": "dft", "known_error": "On oxides and halides with a U in our tests, it missed measured formation enthalpies by 0.03 eV per atom and volumes by 2% on average. Its competing phases and elements may have used any of our builds. Put on one zero, their energies agreed within 0.13 meV per atom in nine of ten, but about one magnetic run in fifty ended in another state."}, "notes": ["A learned potential took the relaxation's first steps, and DFT finished it. No distortion of lower symmetry was looked for, except any that an order of spins or orbitals brings, so the crystal may be unstable against one.", "The hull is built from a list of measured and predicted phases of these elements, in the same method. Most of those were relaxed by a learned potential and then loosely by DFT, which in a few left the potential's cell as it was.", "The energies of the metals with a U, and of O₂, F₂ and Cl₂, each have a shift that is fitted to measured formation enthalpies.", "A label such as Ag1 counts that element's sites, in the structure's order.", "Our list of phases has no other structure of this formula, so none was compared.", "Its gap is called direct or indirect in the zone of the magnetic cell, which is twice as large as the crystal's primitive cell and folds its bands.", "In our tests on five chlorides and bromides, the gap in r²SCAN with a U was up to 1.5 eV too narrow.", "r²SCAN+U+rVV10 can choose the wrong magnetic order, or give one to a crystal that really has none."], "values": {"formation_energy_eV_per_atom": -0.823, "energy_above_hull_meV_per_atom": 43, "band_gap_eV": 2.02, "gap_is_direct": true, "least_direct_gap_eV": 2.02, "density_g_per_cm3": 5.41, "volume_Å3_per_atom": 26.49, "magnetic_order": "antiferromagnetic", "kind_of_order_is_decided_in_this_method": true, "net_moment_μB_per_formula_unit": 0.0, "dimensions_of_bonding": 3, "is_polar": true, "nearest_neighbours_Å": {"Mn–Br": 2.67, "Ag–Br": 2.74, "Cd–Br": 2.74}, "neighbours": {"Ag1": "6 Br (3 at 2.74 and 3 at 3.00 Å) [AgBr₆ octahedron, angles 80 to 106°]", "Ag2": "6 Br (3 at 2.74 and 3 at 3.01 Å) [AgBr₆ octahedron, angles 77 to 106°]", "Cd": "6 Br (3 at 2.74 and 3 at 2.81 Å) [CdBr₆ octahedron, angles 86 to 95°]", "Mn": "6 Br (3 at 2.67 and 3 at 2.73 Å) [MnBr₆ octahedron, angles 87 to 95°]", "Br1": "1 Mn at 2.67 Å, 2 Ag at 2.74 and 3.00 Å and 1 Cd at 2.81 Å", "Br2": "1 Mn at 2.73 Å, 1 Cd at 2.74 Å and 2 Ag at 2.74 and 3.01 Å"}, "shortest_distances_of_other_pairs_Å": {"Ag–Cd": 3.74, "Ag–Mn": 3.76}, "lowest_mixture_of_other_formulas": [{"formula": "AgBr", "space_group": "Fm-3m", "share_of_atoms": 0.4, "formation_energy_eV_per_atom": -0.436, "structure_is_from": "the Materials Project"}, {"formula": "CdBr2", "space_group": "P6_3mc", "share_of_atoms": 0.3, "formation_energy_eV_per_atom": -1.048, "structure_is_from": "the Materials Project"}, {"formula": "MnBr2", "space_group": "P-3m1", "share_of_atoms": 0.3, "formation_energy_eV_per_atom": -1.259, "structure_is_from": "the Materials Project"}], "energy_above_that_mixture_meV_per_atom": 43}, "structure": {"cell": {"a": 7.013, "c": 18.66}, "sites": [["Ag", "3a", 0, 0, 0], ["Ag", "3a", 0, 0, 0.4976], ["Cd", "3a", 0, 0, 0.2005], ["Mn", "3a", 0, 0, 0.6993], ["Br", "9b", 0.0301, 0.337, 0.7748], ["Br", "9b", 0.0355, 0.6854, 0.2767]], "relaxed_in": "r²SCAN+U+rVV10 (U = 1.7 eV on Mn)", "before_relaxation": {"source": "a calculated one from the Alexandria database", "space_group": "R3", "cell": {"a": 7.104, "c": 18.925}, "sites": [["Ag", "3a", 0, 0, 0], ["Ag", "3a", 0, 0, 0.4967], ["Cd", "3a", 0, 0, 0.2056], ["Mn", "3a", 0, 0, 0.7038], ["Br", "9b", 0.0323, 0.3349, 0.7776], ["Br", "9b", 0.0408, 0.6855, 0.2807]]}}, "notes_on_the_results": {"notes": ["Through its 6 Br, Ag1 shares a face with 1 Cd, edges with 3 Mn, and corners with 6 Ag (Ag–Br–Ag 124 to 126°) and 3 Cd. Through its 6 Br, Ag2 shares a face with 1 Mn, edges with 3 Cd, and corners with 6 Ag (Ag–Br–Ag 124 to 126°) and 3 Mn. Through its 6 Br, Cd shares a face with 1 Ag, edges with 3 Ag, and corners with 3 Ag and 6 Mn. Through its 6 Br, Mn shares a face with 1 Ag, edges with 3 Ag, and corners with 3 Ag and 6 Cd.", "The formation energy is relative to fcc Ag, hcp Cd, Mn's fitted energy and solid Br₂.", "Occupations of the d shells' natural orbitals, out of 1 for each spin, with U = 1.7 eV on Mn: Mn, majority 1.00 × 3, 0.99 × 2 and minority 0.10 × 2, 0.02 × 3."]}, "run_times": {"relaxation_and_ground_state": ["The learned potential PET-OMat, first guess at the structure, which DFT may not use (10 atoms): 10 s on 4 vCPUs (AMD EPYC).", "r²SCAN+U+rVV10 single point, 3 runs (10 atoms, spin-polarised): from 7 s (50 k-points, light settings) to 8 s (4×4×4 k-mesh, light settings) on 4 vCPUs (AMD EPYC), summing to 23 s.", "r²SCAN+U+rVV10 single point, 6 runs (spin-polarised): from 10 s (10 atoms, 162 k-points) to 95 s (20 atoms, 100 k-points) on 16 vCPUs (Intel Xeon), summing to 3.1 min.", "r²SCAN+U+rVV10 relaxation (10 atoms, 50 k-points, spin-polarised, 6 steps): 16 s on 16 vCPUs (Intel Xeon).", "r²SCAN+U+rVV10 single point with band energies, 2 runs (20 atoms, 100 k-points, spin-polarised): 67 s (bands at 7 k-points) and 2.2 min (bands at 72 k-points) on 16 vCPUs (Intel Xeon).", "Together these used 1.8 vCPU-hours."]}}